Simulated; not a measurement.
{"formula": "Ba2NiCuSb2", "space_group": "P-6m2", "property": "Bader charges", "method": {"name": "r²SCAN+rVV10, with Bader's analysis of the density", "program": "our DFT code", "known_error": "In our tests on over 100 crystals, our DFT code's and VASP's mean charges of an element differed by 0.01 e in the median, and by about 0.3 e at most, in perchlorates, where our DFT code's match a calculation with all the electrons."}, "notes": ["Sites are numbered by element in the order of the structure's list, and are given only where an element's atoms differ by 0.05 e or more.", "A Bader charge is not an oxidation state: in a salt it's usually smaller, and in an alloy it also counts how the atoms share the space.", "Our own script averages the atoms' charges, and gives any maximum of the density on a bond between two like atoms of a non-metal or metalloid to those atoms.", "Electrons between the atoms, as in an electride, count as an atom's unless the density has a maximum there.", "The values leave out spin–orbit coupling."], "caution": "The crystal's structure or ground state is in some doubt; see the notes after the results.", "values": {"mean_charges_e": {"Ba": 1.28, "Ni": -0.4, "Cu": -0.24, "Sb": -0.96}, "charges_of_unlike_sites_e": {"Sb1": -0.99, "Sb2": -0.93}, "mean_basin_volumes_Å3": {"Ba": 28.0, "Ni": 21.0, "Cu": 20.3, "Sb": 35.9}}, "structure": {"cell": {"a": 4.465, "c": 9.794}, "sites": [["Ba", "2g", 0, 0, 0.2463], ["Ni", "1c", "1/3", "2/3", 0], ["Cu", "1f", "2/3", "1/3", 0.5], ["Sb", "1d", "1/3", "2/3", 0.5], ["Sb", "1e", "2/3", "1/3", 0]], "relaxed_in": "r²SCAN+rVV10", "starting_structure": "a calculated one from the Open Quantum Materials Database"}, "ground_state": {"method": "r²SCAN+rVV10", "program": "our DFT code", "energy_above_hull_meV_per_atom": 65, "magnetic_order": "ferromagnetic", "kind_of_order_is_decided_in_this_method": false}, "notes_on_the_results": {"notes": ["The remaining notes are on the crystal's structure and ground state.", "The magnetic order is undecided, since the lowest states are too close to rank with confidence. DFT often gives a metal weak moments that the real one lacks, so this one's may not be real."]}, "run_times": {"this_property": ["Our DFT code, r²SCAN+rVV10 single point with Bader charges (6 atoms, 605 k-points, spin-polarised): 1.7 min on 4 vCPUs (AMD EPYC)."]}}